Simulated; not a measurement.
{"formula": "YbPuSi2O7", "space_group": "C2", "property": "relaxed structure and formation energy", "method": {"name": "r²SCAN", "program": "dft", "known_error": "On compounds of Pa to Cm in our tests, with or without rVV10, it missed over 50 measured formation enthalpies by 0.07 to 0.08 eV per atom and 147 volumes by 2.2% on average."}, "notes": ["The values with spin–orbit coupling rest on a further run, with no atom moved and the spins started along c. All the others leave it out. With Pa to Cm we haven't tested the coupling's effect on the formation energy against measurement, and it can differ much between functionals and between programs.", "The hull is built from a list of measured and predicted phases of these elements, in the same method. Most of those were relaxed by a learned potential and then loosely by DFT, which in a few left the potential's cell as it was.", "In our tests the cohesive energies of Th to Cm missed by up to 1 eV per atom.", "The density takes Pu's mass number as 244.", "The states at the Fermi level are averaged over about 0.1 eV.", "A label such as O1 counts that element's sites, in the structure's order.", "Our list of phases has no other structure of this formula, so none was compared.", "r²SCAN binds trivalent Yb too weakly, by about 0.6 eV for each Yb atom beyond its usual error, and divalent YbCl₂ by 0.4, in our tests against measurement. It also puts Yb's filled 4f levels too high, which narrows the gap of a compound of divalent Yb or closes it.", "A partly filled 5f shell has several states in r²SCAN, and a calculation can end in one that is up to 0.1 eV per atom above the lowest, with another gap and another ranking of the magnetic orders.", "The moments on plutonium are the spins alone, without the orbital moment, which opposes the spin and is usually as large or larger. The real moments on plutonium, and their order, may be quite different, or they may vanish. With five 5f electrons plutonium's real moment is about 1 μB at most, and with six it is zero, so a larger spin here doesn't mean a larger real moment.", "Plutonium has no stable isotope, so this crystal is radioactive.", "r²SCAN can give a metal moments that are too large, or that the real one lacks, and can choose the wrong order."], "caution": "Some of these results are doubtful; see the notes after them.", "structure": {"cell": {"a": 6.997, "b": 9.01, "c": 4.735, "beta": 100.96}, "sites": [["Yb", "2a", 0, 0, 0], ["Pu", "2a", 0, 0.6091, 0], ["Si", "4c", 0.2155, 0.3087, 0.4156], ["O", "2b", 0, 0.3274, 0.5], ["O", "4c", 0.1277, 0.8027, 0.2837], ["O", "4c", 0.2474, 0.4556, 0.2291], ["O", "4c", 0.2259, 0.1589, 0.2264]], "relaxed_in": "r²SCAN", "before_relaxation": {"source": "a calculated one from the Alexandria database", "space_group": "C2", "cell": {"a": 6.949, "b": 9.061, "c": 4.799, "beta": 101.83}, "sites": [["Yb", "2a", 0, 0, 0], ["Pu", "2a", 0, 0.616, 0], ["Si", "4c", 0.2147, 0.297, 0.4143], ["O", "2b", 0, 0.2711, 0.5], ["O", "4c", 0.1233, 0.802, 0.2828], ["O", "4c", 0.217, 0.4498, 0.2303], ["O", "4c", 0.2495, 0.1517, 0.2239]]}}, "values": {"formation_energy_eV_per_atom": -3.311, "energy_above_hull_meV_per_atom": 0, "cohesive_energy_eV_per_atom": 6.45, "band_gap_eV": 0.0, "states_at_fermi_level_per_eV_per_atom": 0.9, "unenhanced_sommerfeld_coefficient_mJ_per_K2_per_mol_of_atoms": 2.12, "density_g_per_cm3": 6.63, "volume_Å3_per_atom": 13.32, "magnetic_order": "antiferromagnetic", "kind_of_order_is_decided_in_this_method": true, "net_moment_μB_per_formula_unit": 0.0, "formation_energy_with_spin_orbit_eV_per_atom": -3.318, "band_gap_with_spin_orbit_eV": 0.0, "states_at_fermi_level_with_spin_orbit_per_eV_per_atom": 0.92, "dimensions_of_bonding": 3, "is_polar": true, "nearest_neighbours_Å": {"Si–O": 1.62, "Yb–O": 2.25, "Pu–O": 2.28}, "neighbours": {"Yb": "6 O (2 at 2.25, 2 at 2.28 and 2 at 2.30 Å)", "Pu": "6 O (2 at 2.28, 2 at 2.32 and 2 at 2.41 Å)", "Si": "4 O (1 at 1.62, 2 at 1.63 and 1 at 1.64 Å) [SiO₄ tetrahedron]", "O1": "2 Si at 1.64 Å (168° apart)", "O2, O3 and O4": "1 Si at 1.62 to 1.63 Å, 1 Pu at 2.28 to 2.41 Å and 1 Yb at 2.25 to 2.30 Å"}, "shortest_distances_of_other_pairs_Å": {"Si–Si": 3.26, "Yb–Si": 3.51, "Pu–Si": 3.51, "Yb–Pu": 3.52}, "lowest_mixture_of_other_formulas": [{"formula": "Pu2Si2O7", "space_group": "P2_1/m", "share_of_atoms": 0.333, "formation_energy_eV_per_atom": -3.292, "structure_is_by_analogy": true}, {"formula": "Yb3SiO6", "space_group": "Cmc2_1", "share_of_atoms": 0.303, "formation_energy_eV_per_atom": -3.458, "structure_is_by_analogy": true}, {"formula": "SiO2", "space_group": "P3_221", "share_of_atoms": 0.273, "formation_energy_eV_per_atom": -3.021, "structure_is_from": "the Materials Project"}, {"formula": "PuO2", "space_group": "Fm-3m", "share_of_atoms": 0.091, "formation_energy_eV_per_atom": -3.581, "structure_is_from": "the Materials Project"}], "energy_above_that_mixture_meV_per_atom": -16}, "notes_on_the_results": {"notes": ["DFT reaches this structure both by itself and after a learned potential has taken the relaxation's first steps. No distortion of lower symmetry was looked for, except any that an order of spins or orbitals brings, so the crystal may be unstable against one.", "The crystal's relaxation moved far from the starting structure.", "Through its 6 O, Yb shares edges with 3 Pu, and corners with 6 Si. Through its 6 O, Pu shares edges with 3 Yb, and corners with 6 Si. Through its 4 O, Si shares corners with 3 Yb, 3 Pu and 1 Si (Si–O–Si 168°).", "The formation energy is relative to fcc Yb, distorted δ-Pu (not its usual form, antiferromagnetic in r²SCAN, unlike the real metal), diamond Si and O₂ molecules.", "Any gap is under 0.05 eV. Its Fermi level lies less than 0.1 eV above a gap of about 0.7 eV, with 2 electrons between them for every 22 atoms, and less than 0.1 eV below a gap of about 0.7 eV, with 2 holes between them for every 22 atoms. r²SCAN puts the filled 5f levels of plutonium too high and the empty ones too low, which can close a gap. Such salts are usually insulators, so the real crystal may well have a gap."]}, "run_times": {"relaxation_and_ground_state": ["The learned potential PET-OMat, first guess at the structure, which DFT may not use (11 atoms): 8 s on 4 vCPUs (Intel Xeon).", "r²SCAN single point, 8 runs (11 atoms, spin-polarised): from 81 s (144 k-points, light settings) to 8.0 min (160 k-points, light settings) on 4 vCPUs, summing to 26 min.", "r²SCAN single point, 12 runs (spin-polarised): from 39 s (22 atoms, 75 k-points, light settings) to 14 min (22 atoms, 7×7×7 k-mesh) on 16 vCPUs, summing to 38 min.", "r²SCAN relaxation, 2 runs (11 atoms, spin-polarised, 8 steps): 5.6 min (120 k-points) and 7.2 min (288 k-points) on 16 vCPUs (Intel Xeon).", "r²SCAN relaxation, with its SCF unconverged (11 atoms, 120 k-points, spin-polarised, 5 steps): 4.7 min on 16 vCPUs (Intel Xeon).", "r²SCAN single point with band energies (22 atoms, 7×7×7 k-mesh, bands at 227 k-points, spin-polarised): 10 min on 16 vCPUs (AMD EPYC).", "r²SCAN single point with density of states (22 atoms, 75 k-points, 600-point k-mesh for the density of states, spin-polarised): 1.9 min on 16 vCPUs (AMD EPYC).", "r²SCAN+SOC single point with density of states (22 atoms, 75 k-points, 600-point k-mesh for the density of states): 20 min on 16 vCPUs (AMD EPYC).", "Together these used 25 vCPU-hours."]}}